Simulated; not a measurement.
{"formula": "Sr2Cu(PO4)2", "space_group": "C2/m", "property": "altermagnetism and spin splitting", "method": {"name": "r²SCAN", "program": "dft", "known_error": "Its classing of a given order agreed with a second analysis for all 137 antiferromagnets in our tests, so it is as sure as the calculated order and structure."}, "notes": ["The remaining notes are on the crystal's structure and ground state.", "r²SCAN can choose the wrong magnetic order, or give one to a crystal that really has none."], "caution": "The crystal's structure or ground state is in some doubt; see the notes after the results.", "values": {"is_altermagnet": false, "largest_spin_moment_within_a_sphere_μB": 0.68}, "structure": {"cell": {"a": 11.536, "b": 5.081, "c": 6.579, "beta": 106.51}, "sites": [["Sr", "4i", 0.3286, 0, 0.2837], ["Cu", "2a", 0, 0, 0], ["P", "4i", 0.3576, 0, 0.7913], ["O", "4i", 0.2289, 0, 0.6401], ["O", "4i", 0.451, 0, 0.6695], ["O", "8j", 0.1301, 0.2546, 0.0612]], "relaxed_in": "r²SCAN", "starting_structure": "a calculated one from the Materials Project"}, "ground_state": {"method": "r²SCAN", "program": "dft", "energy_above_hull_meV_per_atom": 0, "magnetic_order": "antiferromagnetic"}, "notes_on_the_results": {"notes": ["In the calculated order, spins are opposed in all of the Cu–Cu pairs at 5.08 Å and in half at 6.30 Å. The real crystal's pattern can be another.", "It isn't an altermagnet, since a translation takes one spin's atoms to the other's, which makes the two spins' bands the same at every k-point. None of the orders that were searched is one.", "The remaining notes are on the crystal's structure and ground state.", "Without a U, the gap in r²SCAN of a compound with moments on an open d shell can be several times too narrow."]}}